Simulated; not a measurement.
{"formula": "RbSc5Se8", "space_group": "C2/m", "property": "orbital make-up of the electronic states", "method": {"name": "r²SCAN+rVV10, with Löwdin's projections of the states", "program": "our DFT code", "known_error": "In our tests on 61 crystals, our DFT code and VASP agreed within 0.05 eV on a centre and 1 point on a share nine times in ten, but another choice of orbitals often changes a share by 10 to 60% of itself, and typically moves a centre by 0.1 eV, or by 0.3 for an early metal's d and 0.7 for a metal's p."}, "notes": ["Our DFT code projects the states on free atoms' orbitals, made orthogonal by Löwdin's method, and our own script averages over energy, so counts and shares are approximate.", "A shell's centre is the mean energy of the middle 80% of its filled states, over all its element's atoms, and its marks are the means around their 10% and 90% points. Its count includes its share of the bonds, so a formally empty shell has one too.", "Energies are from the valence-band top, and states are counted down to −17 eV. A shell may have gaps between its marks, so its centre is a mean and needn't be a level. Weight in a distant band can pull a mark far out, and the centre too.", "The shares of the highest filled and the lowest empty state are means over any states that are degenerate with them. Those within 0.3 eV can differ, since a flatter band nearby can outweigh that state.", "The rest of the states lies in shells that aren't named, such as most elements' outer s, or in no orbital, as between the atoms. Most metals' empty p shells aren't projected on, so their neighbours' counts and shares take in part of that weight.", "The d shell of Sc is wide enough to take in part of the neighbours' states, so its weight in the filled states can be too high.", "These states are calculated without spin–orbit coupling, which would split Rb 4p and Se 4p.", "The remaining notes are on the crystal's structure and ground state.", "The gap in r²SCAN+rVV10 is typically 20 to 30% too narrow, by our tests."], "values": {"filled_shells": {"Rb 4p": {"electrons_per_atom": 6.0, "centre_eV": -10.99, "lower_mark_eV": -11.3, "upper_mark_eV": -10.9}, "Sc 3d": {"electrons_per_atom": 1.6, "centre_eV": null, "lower_mark_eV": null, "upper_mark_eV": -1.1}, "Se 4p": {"electrons_per_atom": 4.8, "centre_eV": -2.2, "lower_mark_eV": -3.8, "upper_mark_eV": -0.9}}, "shares_within_0.3_eV_of_the_valence_band_top_percent": {"Se 4p": 92, "Sc 3d": 6, "the rest": 2}, "shares_within_0.3_eV_of_the_conduction_band_bottom_percent": {"Sc 3d": 85, "Se 4p": 8, "the rest": 7}, "shares_of_the_highest_filled_state_percent": {"Se 4p": 98, "Sc 3d": 1, "the rest": 1}, "shares_of_the_lowest_empty_state_percent": {"Sc 3d": 88, "Se 4p": 5, "the rest": 7}}, "structure": {"cell": {"a": 19.843, "b": 3.873, "c": 9.534, "beta": 104.23}, "sites": [["Rb", "2a", 0, 0, 0], ["Sc", "2d", 0, 0.5, 0.5], ["Sc", "4i", 0.156, 0, 0.4663], ["Sc", "4i", 0.2042, 0, 0.8441], ["Se", "4i", 0.0763, 0, 0.6577], ["Se", "4i", 0.2653, 0, 0.3452], ["Se", "4i", 0.3335, 0, 0.0037], ["Se", "4i", 0.4162, 0, 0.6858]], "relaxed_in": "r²SCAN+rVV10", "starting_structure": "a calculated one from the Alexandria database"}, "ground_state": {"method": "r²SCAN+rVV10", "program": "our DFT code", "energy_above_hull_meV_per_atom": 0, "magnetic_order": "none"}, "notes_on_the_results": {"notes": ["Part of Sc 3d lies far down, among the s bands, which pull its lower mark down to −8.3 eV, and can pull its centre too, which comes out at −2.41 eV, so neither is given as a value.", "The highest energy at which Rb 4p holds most of the states is −10.85 eV, and the next band begins 6.35 eV above that."]}, "run_times": {"this_property": ["Our DFT code, r²SCAN+rVV10 single point with density of states (14 atoms, 147 k-points, 1,350-point k-mesh for the density of states): 2.3 min on 16 vCPUs (Intel Xeon)."]}}